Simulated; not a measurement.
{"formula": "GeO2", "space_group": "P4_2/mnm", "property": "refractive index and optical absorption", "method": {"name": "r²SCAN by independent particles, moved to HSE06's gap, without excitons, local fields, phonons or spin–orbit coupling", "program": "dft", "known_error": "In our tests on 54 crystals with direct gaps over 1.2 eV, it missed the refractive index measured below the gap by 3% on average, while Abbe numbers were about a quarter too high, and absorption near the edge was often only half the measured."}, "notes": ["The onsets share the error of HSE06's gap. In our tests on 31 oxides and halides of Zn, Cd, Ga, In, Ge, Sn or Sb, HSE06's gap was nearly always narrower than the measured one, by 0.55 eV on average.", "The remaining notes are on the crystal's structure and ground state.", "The gap in r²SCAN is typically 20 to 30% too narrow, by our tests."], "values": {"refractive_index_at_long_wavelengths": 1.92, "electronic_permittivity": 3.67, "refractive_index_at_589_nm": 1.94, "refractive_index_at_589_nm_by_polarisation": {"across c": 1.91, "along c": 1.99}, "birefringence_at_long_wavelengths": 0.077, "birefringence_at_589_nm": 0.075, "abbe_number": 51, "onset_of_direct_absorption_at_1_per_μm_eV": 4.57, "onset_above_band_gap_eV": 0.83, "onset_of_direct_absorption_at_10_per_μm_eV": 6.1, "direct_absorption_at_589_nm_per_μm": 0, "efficiency_of_an_ideal_solar_cell_0.5_μm_thick_by_direct_absorption_percent": 0.0}, "measured": ["Measured: electronic permittivity 4.1 (in the basal plane).", "Measured: refractive index 2.05 (tetragonal, rutile).", "Measured: refractive index 1.99 (tetragonal, in the basal plane).", "Measured: refractive index 2.05 (tetragonal, argutite, at 589 nm, along c).", "Measured on GeO2 (hexagonal, P3121): size of the birefringence 0.04."], "structure": {"cell": {"a": 4.411, "c": 2.87}, "sites": [["Ge", "2a", 0, 0, 0], ["O", "4f", 0.306, 0.306, 0]], "relaxed_in": "r²SCAN", "starting_structure": "a measured one from the Crystallography Open Database"}, "ground_state": {"method": "r²SCAN", "program": "dft", "energy_above_hull_meV_per_atom": 0, "magnetic_order": "none"}, "notes_on_the_results": {"notes": ["Every transition is moved up by 1.22 eV, which makes the least direct gap 3.74 eV, as in HSE06. That is also its band gap.", "The transition across r²SCAN's least direct gap, at Γ, is forbidden or nearly so: its Kane energy 2|p|²/m is under 0.01 eV. The first transition at that point whose mean Kane energy is 1 eV or more lies 0.82 eV higher.", "Direct absorption that is under 1 per μm, but can still matter in a thick piece, begins at the least direct gap of 3.74 eV.", "Some polarisation reaches 1 per μm at 4.56 eV, and at 5.48 eV all of them do, a spread of 0.92 eV. By axis, it is first reached at 4.56 eV across c and 5.48 eV along c.", "Up to 11 eV, the mean ε₂, smoothed, has a peak of 4.1 at 10.2 eV."]}, "run_times": {"this_property": ["HSE06 single point (6 atoms, 200 k-points): 5 s on 16 vCPUs (AMD EPYC).", "r²SCAN single point with independent-particle optics, 2 runs (6 atoms, 300 k-points): 12 s (1 k-point for the optics, 10 empty bands) and 85 s (15 empty bands) on 4 vCPUs (Intel Xeon).", "Together these used 7.8 vCPU-minutes."]}}